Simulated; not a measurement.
{"formula": "ScAgGe", "space_group": "Pnma", "property": "optical response and colour of a metal", "method": {"name": "r²SCAN", "program": "dft", "known_error": "In our tests on 21 metals, its reflectance near 633 nm missed the measured one by 4 percentage points in the median, but by 19 to 28 in copper, TiN and AuAl₂, and in an earlier test by 38 in VN."}, "notes": ["The spectrum is that of independent particles, without local fields or spin–orbit coupling. The free electrons' damping isn't calculated, but taken as 0.1 eV. The transitions between bands are smeared by 0.1 eV, and their lifetimes, which would smooth peaks and dips, are left out.", "A reflectance is a flat surface's at normal incidence, and the colour is that of its mirror reflection in daylight. They and ε are means over polarisations. The film is free-standing and has that mean ε, and the sunlight is AM1.5G. The sphere is far smaller than the wavelength, and a value for a range is a mean over photon energy.", "r²SCAN puts the filled d bands of Ag too high, so any transitions from them begin too low, in a true metal by some tenths of an eV."], "caution": "Some of these results are doubtful; see the notes after them.", "values": {"unscreened_plasma_energy_of_free_electrons_eV": null, "polarisation_of_plasmon_and_onset": "none, as they are those of the mean ε", "lowest_plasmon_eV": null, "interband_onset_eV": null, "reflectance_percent": {"450 nm": 50, "550 nm": 54, "633 nm": 56, "650 nm": 56}, "permittivity_at_633_nm": {"ε1": 5.6, "ε2": 28}, "interband_ε2": {"0.5 eV": 14, "0.75 eV": 16, "1 eV": 23, "1.25 eV": 24, "1.5 eV": 29, "2 eV": 27, "3 eV": 16, "5 eV": 7.7}, "colour_CIELAB": {"L*": 79, "a*": 1, "b*": 4, "C*": 5}, "sunlight_absorbed_by_an_opaque_piece_percent": 47, "daylight_through_a_10_nm_film_percent": 20, "width_of_hyperbolic_range_eV": 0.0, "absorption_of_a_small_sphere_in_water_um2_per_um3": {"400 to 700 nm": 13, "700 to 1350 nm": 2.9}, "mean_interband_ε2_from_800_to_2500_nm": 21}, "structure": {"cell": {"a": 6.835, "b": 4.07, "c": 7.944}, "sites": [["Sc", "4c", 0.0358, 0.25, 0.1814], ["Ag", "4c", 0.137, 0.25, 0.5558], ["Ge", "4c", 0.2362, 0.25, 0.872]], "relaxed_in": "r²SCAN", "starting_structure": "a calculated one from the Open Quantum Materials Database"}, "ground_state": {"method": "r²SCAN", "program": "dft", "energy_above_hull_meV_per_atom": 8, "magnetic_order": "none"}, "notes_on_the_results": {"notes": ["In this method it is a semimetal, whose few free carriers depend on how the Fermi level is smeared. Their plasma energy comes out about 1.1 eV (0.7 along a, 1.5 along b and 0.9 along c), which is too rough to count as a value, and the plasmon gets none either.", "Up to 8 eV, the mean ε₂ of the transitions between bands has a local peak of 30 at 1.7 eV. It is already over 1 at 0.3 eV, the lowest energy that is looked at, so no onset is given.", "At 633 nm, by axis, ε is 2.9 + 25i along a, 12 + 24i along b and 1.3 + 35i along c. Depending on the polarisation, it reflects 56% along a, 52% along b and 62% along c, a contrast of 10 points.", "The absorption of a small sphere of it in water has no strong, clear peak between 0.5 and 5 eV, but rises to 64 μm² per μm³ by 5 eV. The sphere's plasmon needs ε₁ near −3.5 and a small ε₂.", "From 2.00 eV to 3.23 eV, ε₁ is negative for one polarisation and positive for another, and that is the widest of several such stretches. But to count as hyperbolic it has to be larger in size than ε₂ in both, and no such range is 0.05 eV wide. Within that stretch it comes nearest at 2.86 eV, where ε is 4.3 + 17i along a, 2.0 + 15i along b and −4.3 + 17i along c.", "The remaining notes are on the crystal's structure and ground state.", "The crystal lies 8 meV per atom above another structure of this formula, one from the Materials Project in space group P-62m.", "The ground state's bands, in r²SCAN, touch or overlap only slightly, and that functional can close a real gap."]}, "run_times": {"this_property": ["r²SCAN single point with independent-particle optics (12 atoms, 280 k-points, 140-point k-mesh for the optics, 174 bands, k·p interpolation between the k-points): 4.8 min on 4 vCPUs (Intel Xeon)."]}}